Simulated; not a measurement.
{"formula": "Ca2Pd2Bi", "space_group": "Immm", "property": "electric field gradients and quadrupole couplings", "method": {"name": "r²SCAN", "program": "our DFT code", "known_error": "In our tests on 74 crystals, 83 quadrupole couplings of various elements lay typically 10% from the measured ones, and within 25% four times in five, though small ones can be far off."}, "notes": ["The gradients are for atoms at rest. Vzz is the tensor's principal value of largest size. A coupling is the size of eQVzz/h, for the isotope's tabulated quadrupole moment Q (Stone, IAEA, INDC(NDS)-0833, 2021, and for Bi arXiv:2503.19488). The gradients are calculated with harder PAW data than usual, which can change the gradients at elements other than Bi by about a tenth.", "Spin–orbit coupling is left out, which can move the gradients at and beside Bi. In our tests it moved some heavy elements' by next to nothing, and Bi's in Bi₂Se₃ by over half.", "The gradient at Pd is what is left of large parts that cancel. In our repeats of gradients over 0.3 × 10²¹ V/m² that passed our other checks, our DFT code's and VASP's sizes differed by over a quarter at 3 of 36 sites of Pd and 12 of 55 of Pt."], "caution": "Some of these results are doubtful; see the notes after them.", "structure": {"cell": {"a": 4.613, "b": 5.918, "c": 8.608}, "sites": [["Ca", "4i", 0, 0, 0.2981], ["Pd", "4g", 0, 0.2742, 0], ["Bi", "2b", 0, 0.5, 0.5]], "relaxed_in": "r²SCAN", "starting_structure": "a calculated one from the Alexandria database"}, "values": {"sites": {"Ca": {"Vzz_1e21_V_per_m2": 1.82, "asymmetry": 0.51, "isotope": "43Ca", "quadrupole_coupling_size_MHz": 1.79, "highest_NQR_line_MHz": 0.374}, "Pd": {"Vzz_1e21_V_per_m2": 12.9, "asymmetry": 0.35, "isotope": "105Pd", "quadrupole_coupling_size_MHz": 205, "highest_NQR_line_MHz": 60.2}, "Bi": {"Vzz_1e21_V_per_m2": -26.2, "asymmetry": 0.47, "Vzz_axis": "along c", "isotope": "209Bi", "quadrupole_coupling_size_MHz": 267, "highest_NQR_line_MHz": 43.8}}}, "ground_state": {"method": "r²SCAN", "program": "our DFT code", "energy_above_hull_meV_per_atom": 48, "magnetic_order": "none"}, "notes_on_the_results": {"notes": ["By Löwdin's projections, Bi's p orbital along the axis of Vzz holds 1.40 electrons, and the two across it 1.22 each on average. These counts move charge from anions to cations, so they compare only between sites with like neighbours, and to about 0.03 electron. In our tests an imbalance of under 0.2 electron followed the gradient poorly.", "At Ca and Pd, a coarser mesh of k-points may change the gradient by up to a quarter, or by 0.04 × 10²¹ V/m² where it is small."]}, "run_times": {"this_property": ["Our DFT code, r²SCAN single point with electric field gradients (5 atoms, 3,456 k-points, 800 eV cutoff): 38 s on 16 vCPUs (AMD EPYC).", "Our DFT code, r²SCAN single point with electric field gradients (5 atoms, 1,600 k-points, 800 eV cutoff): 61 s on 4 vCPUs (AMD EPYC).", "Our DFT code, r²SCAN single point (5 atoms, 756 k-points): 18 s on 4 vCPUs (AMD EPYC).", "Together these used 15 vCPU-minutes."]}}